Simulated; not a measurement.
{"formula": "K2Pb2Ge2O7", "space_group": "P-3", "property": "electronic permittivity and Born charges", "method": {"name": "HSE06 perturbation theory, with the ions held, on the structure from r²SCAN", "program": "dft", "known_error": "In our tests of HSE06 on 19 crystals without moments, the electronic permittivity was typically 2% from the measured one, and at worst 35% too low."}, "notes": ["The indices and the reflectance, at normal incidence, hold well below the gap and above the vibrations, and the polarisability is by Clausius and Mossotti's relation. A single permittivity is a mean over directions, and the single index and the reflectance follow from the mean electronic permittivity. The principal indices are listed lowest first, and the birefringence is their spread.", "Tensors have x along a and y in the plane of a and b, and a Born tensor is that of the atom at its site's listed position, with a row for each direction of the field. An element's sites are numbered in the structure's order.", "The structure's stability wasn't tested in HSE06.", "The values leave out spin–orbit coupling.", "The remaining notes are on the crystal's structure and ground state.", "The gap in r²SCAN is typically 20 to 30% too narrow, by our tests."], "structure": {"cell": {"a": 5.786, "c": 7.911}, "sites": [["K", "2d", "1/3", "2/3", 0.4241], ["Pb", "2d", "1/3", "2/3", 0.8816], ["Ge", "2c", 0, 0, 0.2255], ["O", "1a", 0, 0, 0], ["O", "6g", 0.1156, 0.3274, 0.708]], "relaxed_in": "r²SCAN", "starting_structure": "a calculated one from the Materials Project"}, "values": {"electronic_permittivity": 3.34, "refractive_index": 1.83, "principal_refractive_indices": [1.717, 1.881, 1.881], "birefringence": 0.164, "reflectance_below_the_gap": 0.086, "electronic_polarisability_Å3_per_formula_unit": 24.0, "electronic_permittivity_tensor": [[3.54, 0, 0], [0, 3.54, 0], [0, 0, 2.95]], "born_charges_e": [{"site": "K", "mean": 1.27, "tensor": [[1.15, -0.02, 0], [0.02, 1.15, 0], [0, 0, 1.5]]}, {"site": "Pb", "mean": 2.37, "tensor": [[2.63, -0.12, 0], [0.12, 2.63, 0], [0, 0, 1.86]]}, {"site": "Ge", "mean": 3.39, "tensor": [[3.83, 0.29, 0], [-0.29, 3.83, 0], [0, 0, 2.51]]}, {"site": "O1", "mean": -1.98, "tensor": [[-1.65, -0.01, 0], [0.01, -1.65, 0], [0, 0, -2.65]]}, {"site": "O2", "mean": -2.01, "tensor": [[-1.28, -0.08, -0.08], [0.02, -3.24, -0.53], [-0.1, -0.2, -1.51]]}]}, "ground_state": {"method": "r²SCAN", "program": "dft", "energy_above_hull_meV_per_atom": 0, "magnetic_order": "none"}, "run_times": {"this_property": ["HSE06 single point (13 atoms, 12 k-points): 8 s on 16 vCPUs (AMD EPYC).", "HSE06 DFPT permittivity and Born charges with their ground state (13 atoms, 12 k-points, further k-points of its own for the field's response): 42 s on 16 vCPUs (AMD EPYC).", "Together these used 13 vCPU-minutes."]}}